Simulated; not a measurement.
{"formula": "RbAlSe2", "space_group": "Fddd", "property": "relaxed structure and formation energy", "method": {"name": "r²SCAN+rVV10", "program": "dft"}, "notes": ["A learned potential took the relaxation's first steps, and DFT finished it. No distortion of lower symmetry was looked for, except any that an order of spins or orbitals brings, so the crystal may be unstable against one.", "The hull is built from a list of measured and predicted phases of these elements, in the same method. Most of those were relaxed by a learned potential and then loosely by DFT, which in a few left the potential's cell as it was.", "A label such as Al1 counts that element's sites, in the structure's order.", "The formation energy is relative to bcc Rb, fcc Al and trigonal Se.", "The gap in r²SCAN+rVV10 is typically 20 to 30% too narrow, by our tests."], "structure": {"origin_choice": 2, "cell": {"a": 5.961, "b": 13.725, "c": 24.114}, "sites": [["Rb", "16g", 0.125, 0.125, 0.3049], ["Al", "8a", 0.125, 0.125, 0.125], ["Al", "8b", 0.125, 0.125, 0.625], ["Se", "32h", 0.1238, 0.2783, 0.4294]], "relaxed_in": "r²SCAN+rVV10", "before_relaxation": {"source": "a calculated one from the Open Quantum Materials Database", "space_group": "Fddd", "origin_choice": 2, "cell": {"a": 6.03, "b": 14.258, "c": 24.588}, "sites": [["Rb", "16g", 0.125, 0.125, 0.3046], ["Al", "8a", 0.125, 0.125, 0.125], ["Al", "8b", 0.125, 0.125, 0.625], ["Se", "32h", 0.124, 0.2801, 0.4282]]}}, "values": {"formation_energy_eV_per_atom": -1.333, "energy_above_hull_meV_per_atom": 24, "cohesive_energy_eV_per_atom": 3.83, "band_gap_eV": 3.12, "gap_is_direct": true, "least_direct_gap_eV": 3.12, "density_g_per_cm3": 3.64, "volume_Å3_per_atom": 30.83, "magnetic_order": "none", "dimensions_of_bonding": 3, "is_polar": false, "nearest_neighbours_Å": {"Al–Se": 2.38, "Rb–Se": 3.62}, "neighbours": {"Rb": "8 Se (2 at 3.62, 2 at 3.66 and 4 at 3.67 Å)", "Al1": "4 Se at 2.38 Å [AlSe₄ tetrahedron, angles 103 to 113°]", "Al2": "4 Se at 2.39 Å [AlSe₄ tetrahedron, angles 103 to 113°]", "Se": "2 Al at 2.38 and 2.39 Å (77° apart) and 4 Rb (1 at 3.62, 1 at 3.66 and 2 at 3.67 Å)"}, "shortest_distances_of_other_pairs_Å": {"Al–Al": 2.98}, "lowest_mixture_of_other_formulas": [{"formula": "Rb3AlSe3", "space_group": "P2_1/c", "share_of_atoms": 0.583, "formation_energy_eV_per_atom": -1.393, "structure_is_by_analogy": true}, {"formula": "Al2Se3", "space_group": "Pnma", "share_of_atoms": 0.417, "formation_energy_eV_per_atom": -0.996, "structure_is_by_analogy": true}], "energy_above_that_mixture_meV_per_atom": -105}, "notes_on_the_results": {"notes": ["Through its 4 Se, each Al shares edges with 2 Al. That count leaves out Rb.", "The crystal lies 24 meV per atom above another structure of this formula, one from Alexandria in space group C2/c. That structure has a formation energy of −1.357 eV per atom and 29.5 Å³ per atom, and is listed with 32 atoms in its primitive cell. On its own mesh of k-points, that structure's gap is 3.1 eV in r²SCAN+rVV10.", "The Al₂Se₃ in the mixture lies 5 meV per atom below a measured form, which is in space group Cc (COD 2310488).", "No moments survive from a start with parallel spins.", "The band gap is direct, at Γ."], "on_the_method": {"known_error": "On compounds with a large volume per atom in our tests, it missed measured formation enthalpies by 0.06 eV per atom and volumes by 1.7% on average. Its competing phases and elements may have used any of our builds. Put on one zero, their energies agreed within 0.13 meV per atom in nine of ten, but about one magnetic run in fifty ended in another state."}}, "run_times": {"relaxation_and_ground_state": ["The learned potential PET-MAD, first guess at the structure, which DFT may not use (16 atoms): 14 s on 4 vCPUs (AMD EPYC).", "r²SCAN+rVV10 single point (16 atoms, 20 k-points, spin-polarised): 21 s on 4 vCPUs (Intel Xeon).", "r²SCAN+rVV10 single point (16 atoms, 80 k-points): 7 s on 16 vCPUs (AMD EPYC).", "r²SCAN+rVV10 relaxation (16 atoms, 20 k-points, 5 steps): 14 s on 16 vCPUs (Intel Xeon).", "r²SCAN+rVV10 single point with band energies (16 atoms, 20 k-points, bands at 45 k-points): 14 s on 16 vCPUs (AMD EPYC).", "r²SCAN+rVV10 single point with band energies (16 atoms, 20 k-points, bands at 4 k-points): 11 s on 4 vCPUs (Intel Xeon).", "Together these used 12 vCPU-minutes."]}}